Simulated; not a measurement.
{"material": "amorphous SiO₂/largely crystalline HfO₂ with an oxide layer of 75% La and 25% Al", "family": "dipole layers between amorphous silica and largely crystalline hafnia", "design": {"dopant": "La", "codopant": "Al", "share": 25}, "added_cations_1e14_per_cm2": {"Al": 1.81, "La": 5.44}, "method": "Learned potentials made this structure. NEP89 quenched the two films, and PET-MAD relaxed them, and then, with every mass set to 25 u, melted the middle of the stack at 5000 K, held it at 3200 K for 4.5 ps, cooled it to 1400 K in 9 ps and then to 100 K, and relaxed it. r²SCAN at 500 eV (PAW, Γ point, dipole correction) then relaxed it for up to 12 steps, towards 0.12 eV/Å. Atoms tagged 0 stayed where the potentials put them, and those tagged 2 moved as one body. The undoped stacks' and crystalline oxides' values were calculated beforehand in the DFT code, with the same PAW files. A threshold shift is the vacuum step of a blank, which is the same stack with a layer of HfO₂, less this stack's.", "check_against_measurements": "This method missed its check: for six elements, differences between mean shifts were 0.32 V off, where 0.25 was allowed and predicting no change gives 0.44. That supports a large change's direction, and not its size. The other quantities are unchecked. Measured with Al alone, in other stacks: +40 mV for each 10¹⁴/cm² (Suarez-Segovia et al., IEEE Electron Device Letters), and +0.12 V for 0.56 nm of its oxide (Zheng et al., IEEE Transactions on Electron Devices, 2022).", "limits": "There is no silicon channel, gate metal or fixed charge, and the layer was put at the interface by hand. The potentials have no explicit long-range electrostatics. PET-MAD's energies favour large dipoles more than r²SCAN's do, so it probably exaggerates differences between layers. The slab's free faces can set its gap. The melt's height is fixed by an assumed volume for each oxide, which the added thickness mostly repeats.", "note": "This is one small glass. Its step scatters from glass to glass by 0.6 to 1.2 V, depending on the layer, so only the mean of many is a prediction. A state's shares are as the DFT code divides it among the atoms, and another division would give other shares.", "zero_of_the_shifts": "The blank only adds HfO₂ to HfO₂, which should shift nothing, yet its vacuum step lies 0.26 ± 0.05 V from that of the stack with no layer, for an unknown cause. So the zero of these shifts is unsure by about that much, and those from the blank were mostly more negative than the measured ones.", "threshold_shift_of_all_cells_V": {"mean": -0.486, "standard_error": 0.073, "cells": 128, "mean_from_the_stack_with_no_layer": -0.221}, "r2SCAN": {"vacuum_step_hafnia_less_silica_eV": 0.049, "slab_gap_eV": 3.841, "highest_filled_state_shares": {"O": 0.94, "Si": 0.04, "Hf": 0.0, "La": 0.03, "Al": 0.0}, "lowest_empty_state_shares": {"O": 0.62, "Si": 0.34, "Hf": 0.0, "La": 0.03, "Al": 0.0}, "threshold_shift_V": -0.933, "largest_force_left_eV_per_angstrom": 0.61, "dopants": {"Al": {"effective_coordination_number": 3.93, "oxygen_bond_angstrom": 1.788, "share_of_its_oxygens_on_Si": 0.12, "share_of_its_oxygens_on_Hf": 0.75}, "La": {"effective_coordination_number": 5.34, "oxygen_bond_angstrom": 2.413, "share_of_its_oxygens_on_Si": 0.28, "share_of_its_oxygens_on_Hf": 0.76}}, "Si_O_Si_bridges": 43, "oxygens_on_one_Si": 9, "O_O_bonds": 0}, "structure_from_the_learned_potentials": {"cell_angstrom": [10.5, 10.5, 29.0], "elements": "O Si O O O O Si O O O Si O O Si O O Si Si Si O O Si O O O Si Si O Si O O O Si O O Si Si O O Si O Si O Si O O O O Si Si O O Si O O Si O O Si O O O O O O O Si O O O Si O O O Hf O O O O O Hf O O Hf O O Hf O O O Hf O O O Hf O O O Hf O Hf O O O O O O O O O O O Hf O O Hf Hf Hf O O Hf O O Hf Hf Hf Hf Hf Hf Hf O O O Hf Hf Hf O O O O O O Hf O La O La O O La Al O Al La O O O O O O O La O La", "tags": "01001000101100110111010010110011010010011000100000010010000101110110111111221222111211221221211221211122211212222211212222212122211111112111121211111111111111111111", "positions_angstrom": [[7.891, 5.193, 6.231], [9.259, 1.496, 10.634], [6.822, 0.282, 7.96], [1.609, 0.13, 7.911], [2.075, 1.378, 10.098], [0.536, 1.276, 5.789], [8.693, 3.921, 6.895], [8.406, 7.182, 7.932], [3.102, 9.332, 11.646], [0.491, 7.145, 7.824], [9.094, 4.683, 10.006], [7.868, 1.722, 9.767], [2.058, 3.404, 5.281], [9.74, 7.282, 8.871], [9.674, 6.24, 10.074], [7.011, 8.829, 9.802], [4.563, 2.6, 8.169], [1.919, 9.182, 12.772], [3.212, 6.808, 14.487], [7.604, 4.75, 10.651], [5.439, 8.671, 7.664], [9.76, 8.965, 11.243], [3.94, 5.146, 5.142], [1.858, 6.798, 5.551], [5.251, 4.452, 11.89], [4.308, 0.776, 5.841], [6.118, 5.346, 10.919], [0.615, 8.407, 12.029], [6.03, 9.64, 8.814], [7.02, 7.79, 5.758], [5.79, 9.412, 12.03], [4.211, 1.19, 11.701], [7.302, 1.797, 8.227], [9.932, 8.662, 9.659], [4.41, 7.724, 5.396], [0.564, 7.515, 6.228], [6.866, 8.36, 11.356], [9.622, 7.086, 5.6], [4.414, 2.258, 5.092], [3.217, 2.195, 10.872], [9.608, 0.033, 11.293], [1.221, 1.483, 8.713], [6.127, 2.892, 8.267], [3.434, 6.524, 5.878], [4.704, 7.208, 15.012], [3.928, 3.719, 7.215], [5.436, 10.142, 5.483], [4.317, 1.161, 7.432], [8.194, 6.815, 6.352], [3.628, 3.622, 5.626], [8.135, 2.38, 6.943], [2.541, 8.252, 13.935], [0.884, 2.815, 6.21], [3.536, 6.479, 7.488], [10.227, 1.565, 9.284], [1.424, 10.497, 6.289], [8.848, 4.271, 8.456], [2.868, 0.084, 5.553], [5.616, 8.594, 6.047], [10.386, 4.055, 10.699], [0.703, 9.109, 5.97], [6.259, 6.876, 11.463], [2.619, 3.236, 11.957], [4.793, 10.147, 9.73], [10.112, 3.799, 6.122], [3.991, 2.906, 9.632], [3.85, 5.766, 8.871], [1.507, 2.741, 7.726], [5.329, 5.576, 9.405], [8.399, 8.341, 11.917], [4.484, 10.12, 11.332], [2.638, 5.672, 9.824], [7.58, 2.698, 16.78], [6.803, 5.69, 20.25], [10.05, 0.651, 22.379], [8.302, 10.034, 22.092], [10.131, 10.3, 20.352], [6.55, 9.712, 23.903], [8.301, 7.311, 21.9], [8.298, 2.061, 21.892], [2.855, 3.307, 16.397], [10.309, 1.877, 15.795], [1.092, 4.303, 17.191], [4.799, 8.565, 23.481], [9.952, 5.465, 20.298], [2.35, 1.561, 17.229], [1.298, 8.567, 23.484], [1.298, 4.788, 22.094], [4.156, 4.568, 15.258], [4.799, 10.035, 22.089], [8.299, 3.312, 23.478], [9.878, 3.251, 18.881], [8.3, 4.786, 22.092], [1.612, 3.949, 14.617], [8.212, 4.284, 19.841], [3.05, 2.02, 23.848], [3.054, 7.271, 23.857], [4.909, 10.292, 15.337], [6.549, 5.9, 22.383], [3.312, 0.591, 20.23], [0.73, 8.382, 19.518], [6.58, 8.526, 19.834], [4.797, 4.787, 22.093], [6.546, 7.272, 23.851], [6.548, 2.02, 23.846], [8.104, 5.22, 18.056], [2.99, 5.622, 20.167], [4.795, 7.312, 21.897], [7.201, 8.082, 16.884], [4.797, 2.061, 21.892], [10.046, 2.018, 23.851], [1.299, 10.036, 22.091], [3.049, 0.651, 22.377], [1.296, 7.314, 21.902], [5.315, 10.21, 18.019], [8.215, 9.816, 19.851], [8.301, 8.564, 23.483], [4.137, 3.74, 13.47], [3.048, 9.713, 23.904], [1.296, 2.063, 21.894], [4.798, 3.312, 23.478], [10.051, 9.711, 23.907], [10.046, 7.269, 23.86], [1.047, 4.804, 19.267], [10.049, 5.902, 22.386], [9.458, 3.3, 16.801], [1.297, 3.314, 23.48], [6.551, 0.649, 22.376], [3.048, 5.902, 22.385], [5.347, 8.612, 16.381], [3.182, 8.327, 19.695], [3.762, 4.631, 17.792], [6.473, 0.539, 20.249], [6.569, 1.427, 18.12], [3.418, 6.765, 18.393], [7.35, 7.087, 18.622], [6.548, 4.46, 23.906], [1.276, 6.731, 18.503], [6.624, 3.07, 19.297], [5.393, 6.722, 17.977], [5.725, 2.73, 14.158], [10.048, 4.459, 23.908], [4.707, 9.651, 19.857], [3.047, 4.46, 23.908], [1.388, 5.456, 11.674], [9.634, 4.808, 15.492], [0.424, 2.13, 13.63], [3.175, 5.811, 13.181], [3.298, 2.047, 14.711], [6.042, 4.568, 16.491], [0.834, 5.181, 15.622], [2.138, 3.228, 19.625], [4.956, 1.54, 15.194], [4.329, 3.584, 19.929], [2.019, 6.458, 15.564], [1.438, 10.492, 13.544], [9.204, 8.106, 19.165], [3.455, 8.367, 17.051], [5.012, 2.334, 16.843], [8.267, 0.455, 18.27], [9.299, 2.301, 12.004], [1.123, 1.282, 19.198], [1.106, 9.609, 18.115], [2.273, 10.124, 16.044]]}, "structure_after_r2SCAN": {"cell_angstrom": [10.5, 10.5, 29.0], "elements": "O Si O O O O Si O O O Si O O Si O O Si Si Si O O Si O O O Si Si O Si O O O Si O O Si Si O O Si O Si O Si O O O O Si Si O O Si O O Si O O Si O O O O O O O Si O O O Si O O O Hf O O O O O Hf O O Hf O O Hf O O O Hf O O O Hf O O O Hf O Hf O O O O O O O O O O O Hf O O Hf Hf Hf O O Hf O O Hf Hf Hf Hf Hf Hf Hf O O O Hf Hf Hf O O O O O O Hf O La O La O O La Al O Al La O O O O O O O La O La", "tags": "01001000101100110111010010110011010010011000100000010010000101110110111111221222111211221221211221211122211212222211212222212122211111112111121211111111111111111111", "positions_angstrom": [[7.891, 5.193, 6.231], [9.234, 1.483, 10.583], [6.822, 0.282, 7.96], [1.609, 0.13, 7.911], [2.054, 1.373, 10.105], [0.536, 1.276, 5.789], [8.693, 3.921, 6.895], [8.406, 7.182, 7.932], [3.143, 9.275, 11.615], [0.491, 7.145, 7.824], [9.08, 4.679, 10.013], [7.844, 1.676, 9.748], [2.058, 3.404, 5.281], [9.74, 7.282, 8.871], [9.665, 6.241, 10.066], [7.022, 8.833, 9.791], [4.563, 2.6, 8.169], [1.93, 9.194, 12.715], [3.19, 6.807, 14.502], [7.585, 4.763, 10.621], [5.439, 8.671, 7.664], [9.797, 9.015, 11.205], [3.94, 5.146, 5.142], [1.858, 6.798, 5.551], [5.224, 4.51, 11.817], [4.308, 0.776, 5.841], [6.12, 5.4, 10.885], [0.642, 8.386, 11.94], [6.03, 9.64, 8.814], [7.02, 7.79, 5.758], [5.823, 9.442, 12.022], [4.198, 1.171, 11.709], [7.302, 1.797, 8.227], [9.9, 8.682, 9.623], [4.41, 7.724, 5.396], [0.564, 7.515, 6.228], [6.897, 8.394, 11.356], [9.622, 7.086, 5.6], [4.414, 2.258, 5.092], [3.219, 2.179, 10.87], [9.79, 0.089, 11.253], [1.221, 1.483, 8.713], [6.127, 2.892, 8.267], [3.434, 6.524, 5.878], [4.657, 7.347, 14.979], [3.928, 3.719, 7.215], [5.436, 10.142, 5.483], [4.317, 1.161, 7.432], [8.194, 6.815, 6.352], [3.628, 3.622, 5.626], [8.135, 2.38, 6.943], [2.407, 8.256, 13.923], [0.884, 2.815, 6.21], [3.536, 6.479, 7.488], [10.207, 1.608, 9.236], [1.424, 10.497, 6.289], [8.848, 4.271, 8.456], [2.868, 0.084, 5.553], [5.616, 8.594, 6.047], [10.33, 4.056, 10.78], [0.703, 9.109, 5.97], [6.334, 6.899, 11.484], [2.612, 3.248, 11.906], [4.795, 10.143, 9.726], [10.112, 3.799, 6.122], [3.992, 2.873, 9.629], [3.839, 5.852, 8.915], [1.507, 2.741, 7.726], [5.34, 5.682, 9.389], [8.433, 8.445, 11.9], [4.495, 10.11, 11.333], [2.642, 5.732, 9.862], [7.401, 2.927, 16.599], [6.443, 5.92, 20.049], [9.763, 0.98, 22.16], [8.016, 10.364, 21.873], [9.853, 10.632, 20.151], [6.264, 10.042, 23.685], [8.014, 7.64, 21.681], [8.011, 2.391, 21.673], [2.808, 3.48, 16.554], [10.235, 2.115, 15.506], [1.007, 4.434, 16.895], [4.513, 8.895, 23.262], [9.692, 5.741, 20.093], [2.215, 1.667, 17.099], [1.012, 8.896, 23.266], [1.012, 5.118, 21.875], [3.808, 4.904, 15.114], [4.512, 10.365, 21.87], [8.012, 3.642, 23.259], [9.67, 3.554, 18.668], [8.013, 5.116, 21.873], [0.952, 4.62, 13.784], [7.95, 4.596, 19.63], [2.764, 2.349, 23.629], [2.767, 7.6, 23.638], [4.706, 10.588, 15.154], [6.263, 6.229, 22.164], [3.03, 0.777, 20.048], [0.446, 8.6, 19.29], [6.324, 8.824, 19.743], [4.51, 5.117, 21.874], [6.26, 7.601, 23.633], [6.262, 2.35, 23.627], [7.711, 5.538, 17.869], [2.64, 5.923, 19.926], [4.509, 7.642, 21.678], [6.992, 8.332, 16.688], [4.51, 2.391, 21.673], [9.759, 2.348, 23.632], [1.012, 10.366, 21.872], [2.762, 0.98, 22.158], [1.009, 7.644, 21.683], [5.042, 10.414, 17.872], [7.969, 10.085, 19.688], [8.014, 8.894, 23.264], [3.984, 4.007, 13.334], [2.761, 10.042, 23.686], [1.009, 2.393, 21.676], [4.511, 3.642, 23.259], [9.764, 10.041, 23.689], [9.76, 7.599, 23.641], [0.823, 5.064, 19.098], [9.762, 6.232, 22.167], [9.313, 3.443, 16.606], [1.011, 3.644, 23.261], [6.264, 0.978, 22.158], [2.761, 6.232, 22.166], [5.126, 8.906, 16.263], [2.788, 8.583, 19.383], [3.808, 5.015, 17.61], [6.212, 0.841, 20.026], [6.328, 1.633, 18.0], [3.047, 7.061, 17.973], [7.037, 7.417, 18.45], [6.262, 4.79, 23.687], [0.907, 6.933, 18.254], [6.443, 3.322, 19.105], [5.022, 7.356, 17.914], [5.541, 3.072, 14.204], [9.762, 4.789, 23.689], [4.399, 9.797, 19.688], [2.761, 4.79, 23.689], [1.253, 5.67, 11.745], [9.374, 5.127, 15.565], [0.369, 2.333, 13.325], [3.248, 6.022, 13.032], [3.03, 2.474, 14.661], [5.972, 4.788, 16.198], [0.624, 5.384, 15.37], [2.088, 3.504, 19.111], [4.691, 1.812, 15.094], [4.249, 4.061, 19.753], [1.944, 6.541, 15.602], [1.424, 10.579, 13.332], [8.902, 8.368, 19.007], [3.124, 8.68, 16.736], [4.789, 2.593, 16.761], [7.994, 0.645, 18.041], [9.082, 2.286, 11.936], [0.977, 1.507, 19.072], [0.736, 9.85, 17.894], [1.86, 10.338, 15.84]]}, "run_times": ["melt and quench of 2 cells with the learned potential PET-MAD, 64 runs (164 atoms): 2,437 to 4,564 s each on 4 vCPUs (AMD EPYC, Intel Xeon).", "r²SCAN relaxation, 128 runs (164 atoms): 139 to 1,220 s each on 16 vCPUs (AMD EPYC, Intel Xeon).", "HSE06 single point, 4 runs (164 atoms): 522 to 1,167 s each on 16 vCPUs (AMD EPYC, Intel Xeon)."]}